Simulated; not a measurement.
{"formula": "MnPdAs", "space_group": "P-62m", "property": "plasma frequency and Fermi velocity", "method": {"name": "r²SCAN", "program": "The DFT code and BoltzTraP2 26.3.1", "known_error": "In our tests on 28 metals, its plasma frequencies missed the measured ones by 13% in the median and were mostly too high, most of all in the magnets Fe and FeSn, at 1.7 and 2.6 times the measured."}, "notes": ["BoltzTraP2 interpolated the bands from 792 irreducible k-points. The sums over the Fermi surface are at 300 K, without spin–orbit coupling. The plasma frequency is Drude's, unscreened. All electrons are taken to have one mean free path λ, which isn't calculated. Correlations that make electrons heavier are left out.", "These are the figures of the magnetic order that is given, and can change much with that order.", "The remaining notes are on the crystal's structure and ground state.", "A non-collinear magnetic order, of which none was calculated, may be lower.", "r²SCAN can give a metal moments that are too large, or that the real one lacks, and can choose the wrong order.", "r²SCAN's large moments on Mn made several metals' volumes over 5% too large in our tests."], "caution": "The crystal's structure or ground state is in some doubt; see the notes after the results.", "values": {"plasma_frequency_eV": 3.38, "rms_fermi_velocity_1e5_m_per_s": 5.0, "resistivity_times_mean_free_path_1e-16_ohm_m2": 23.5, "lowest_plasma_frequency_eV": 3.0, "highest_plasma_frequency_eV": 4.02, "resistivity_times_mean_free_path_along_best_axis_1e-16_ohm_m2": 16.6, "resistivity_times_mean_free_path_along_worst_axis_1e-16_ohm_m2": 29.7, "spin_polarisation_of_current_percent": 76}, "structure": {"cell": {"a": 6.66, "c": 3.781}, "sites": [["Mn", "3f", 0.4046, 0, 0], ["Pd", "3g", 0.7376, 0, 0.5], ["As", "1a", 0, 0, 0], ["As", "2d", "1/3", "2/3", 0.5]], "relaxed_in": "r²SCAN", "starting_structure": "a calculated one from the Materials Project"}, "ground_state": {"method": "r²SCAN", "program": "dft", "energy_above_hull_meV_per_atom": 30, "magnetic_order": "ferromagnetic", "kind_of_order_is_decided_in_this_method": false}, "notes_on_the_results": {"notes": ["The plasma frequency is 3.00 eV in the ab plane and 4.02 along c, with a root mean square of 3.38.", "The resistivity times λ is 29.7 × 10⁻¹⁶ Ω m² in the ab plane and 16.6 along c, with a harmonic mean of 23.5.", "The mean plasma frequency is 3.17 eV for the majority spin and 1.16 eV for the minority spin, which add in squares. In these sums the two spins have 0.25 and 0.03 states per eV and atom, with root-mean-square velocities of 5.00 and 5.02 × 10⁵ m/s. With one relaxation time, the current's spin polarisation is 76%, in favour of the majority spin.", "The remaining notes are on the crystal's structure and ground state.", "The magnetic order is undecided, since the lowest states are too close to rank with confidence."]}, "run_times": {"this_property": ["r²SCAN single point with band energies, 8 runs (9 atoms, 1,024 k-points, spin-polarised): from 32 s (bands at 126 k-points) to 50 s (bands at 320 k-points) on 16 vCPUs (AMD EPYC), summing to 5.5 min.", "BoltzTraP2, band interpolation and Boltzmann transport, 4 runs (9 atoms, 11 bands): from 7 s (126 irreducible k-points) to 13 s (792 irreducible k-points) on 4 vCPUs (Intel Xeon), summing to 36 s.", "Together these used 90 vCPU-minutes."]}}